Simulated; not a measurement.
{"material": "amorphous Si₁O₁.₇₁N₀.₁₉ on Si", "family": "amorphous insulators on silicon, germanium and other cubic channels", "design": {"channel": "Si", "host": "Si", "guest": null, "share": 0.4, "nitrogen": 0.1}, "what": "band alignment of amorphous Si₁O₁.₇₁N₀.₁₉ and Si(001), as the mean of 10 stacks", "method": "A stack is periodic, with two abrupt interfaces on Si(001), and has no native oxide, interlayer, hydrogen or fixed charge. The insulator has just enough extra anions to take the electrons of the faces' cut bonds. The insulator was melted and quenched between the faces by the learned potential PET-MAD, with every mass set to 25 u, under restraints that keep the channel whole, its back bonds free of anions, the anions apart and the film unpolarised. Then r²SCAN relaxed it for up to about eight steps at one k-point, with the channel's inner planes held, and lined up the two sides by the potentials at their atoms. The insulator's edges are medians over 6 cells of the glass alone, which PET-MAD quenched and r²SCAN relaxed. They are from PBE0 with 1/ε∞ of exact exchange, in one snapshot of PET-MAD's zero-point and 300 K vibrations. The channel's edges are HSE06's at r²SCAN's lattice, with the valence edge raised as spin–orbit coupling raises r²SCAN's. The code is our DFT code, but for the channel's lattice and spin–orbit shift and the glass's ε∞, which are VASP's. The optical permittivity is from r²SCAN in VASP.", "check_against_measurements": {"summary": "This method failed its check, against internal photoemission from one group on 12 channels and photoemission from seven groups on silicon. Between channels, a change in the insulator's conduction edge over the channel's valence edge was 0.68 eV off (root mean square), where 0.5 was allowed and predicting no change gives 0.70. A change of insulator was 0.69 eV off for electrons, against 0.64, and 0.87 for holes, against 0.92. Without silica, both were about twice as far off as predicting no change. Against internal photoemission, the conduction edges of insulators other than silica lay 0.5 eV too low on silicon, on average, and 0.5 eV too high on germanium. Barriers for holes were 0.7 eV too high on average, and Al₂O₃'s and HfO₂'s on silicon 0.9 to 2.3 eV too high. Nine of the alloy channels weren't compared, SiGe among them. The channel's gap, which the barrier for electrons subtracts, is unchecked, as are the density, the permittivity and the bonds.", "properties": {}}, "caveats": ["The potential feels no long-range field, and it sets where the ions near the interface end up, and so the interface's dipole. Melting eight pairs again in r²SCAN moved their mean barriers by up to 0.7 eV, and the standard errors leave that out.", "A stack has a gap if r²SCAN gives it over 0.3 eV at its one k-point. The others are averaged in, and the mean is unsound if they are the majority.", "By our own rule, a cell is partly crystallised if its cations' strongest Bragg peak is over half a perfect crystal's. Glassy ones have 0.15 to 0.4 of it, and some lie between.", "The hybrid's gaps of these glasses can miss those of real films by about 2 eV either way. Silica's is 9.9 eV against a measured 8.9 (Afanas'ev and Stesmans, 2000)."], "against_photoemission": "This very pair wasn't compared. In the check's SiO₂ on Si, the insulator's conduction edge over the channel's valence edge is 0.11 eV below the median of 3 series of measurements (whose values span 0.2 eV), and the barrier for holes is 1.13 eV above the median of 5 series of measurements (whose values span 0.5 eV). Nitrogen moves the valence edge, and this design may miss by another amount.", "percent_of_stacks_with_a_gap": 100.0, "channel_gap_ev": 1.117, "values": {"electron_barrier_ev": 2.568, "hole_barrier_ev": 4.861, "insulator_gap_ev": 8.546, "density_g_cm3": 2.292, "optical_permittivity": 2.27}, "standard_errors_of_sampling": {"electron_barrier_ev": 0.201, "hole_barrier_ev": 0.255, "insulator_gap_ev": 0.257, "density_g_cm3": 0.049, "optical_permittivity": 0.028}, "standard_deviation_between_stacks_ev": 0.576, "with_the_glass_edges_from": {"r2scan": {"electron_barrier_ev": 1.473, "hole_barrier_ev": 2.644}, "hse06": {"electron_barrier_ev": 1.74, "hole_barrier_ev": 3.416}, "dielectric_dependent_pbe0_at_rest": {"electron_barrier_ev": 2.717, "hole_barrier_ev": 4.94}}, "partly_crystallised_but_counted_with_the_rest": {"stacks": "0 of 10", "cells_of_the_glass": "0 of 6"}, "definitions": "The barrier for holes is the channel's valence edge less the insulator's, and that for electrons is the insulator's conduction edge less the channel's. By our own rule, the glass's valence edge passes over one filled level for every 20 anions, which in oxides usually puts it 0.2 to 0.7 eV under the highest, and with nitrogen can put it further. Its conduction edge passes over up to as many empty levels that are spread over fewer than ten atoms.", "run_times": ["r²SCAN and HSE06 on the channel's crystal in our DFT code (8 atoms): 26 s on 16 vCPUs (Intel Xeon).", "melt, quench and vibrations of the glass with PET-MAD, 6 runs (119 atoms): 1,652 to 2,579 s each on 4 vCPUs (AMD EPYC).", "r²SCAN relaxation of the glass in our DFT code, 6 runs (119 atoms): 101 to 241 s each on 16 vCPUs (AMD EPYC, Intel Xeon).", "levels of the glass in our DFT code, once with HSE06 and twice with dielectric-dependent PBE0, 6 runs (119 atoms): 208 to 285 s each on 16 vCPUs (AMD EPYC).", "melt and quench of the insulator on the channel with PET-MAD, 10 runs (234 atoms): 752 to 1,175 s each on 16 vCPUs (AMD EPYC, Intel Xeon).", "r²SCAN relaxation of the stack in our DFT code, 10 runs (234 atoms): 81 to 253 s each on 16 vCPUs (AMD EPYC, Intel Xeon)."]}